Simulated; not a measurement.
{"formula": "C12H6Li2O4", "space_group": "P2_1/c", "property": "orbital make-up of the electronic states", "method": {"name": "r²SCAN+rVV10, with Löwdin's projections of the states", "program": "our DFT code", "known_error": "In our tests on 61 crystals, our DFT code and VASP agreed within 0.05 eV on a centre and 1 point on a share nine times in ten, but another choice of orbitals often changes a share by 10 to 60% of itself, and typically moves a centre by 0.1 eV, or by 0.3 for an early metal's d and 0.7 for a metal's p."}, "notes": ["Our DFT code projects the states on free atoms' orbitals, made orthogonal by Löwdin's method, and our own script averages over energy, so counts and shares are approximate.", "A shell's centre is the mean energy of the middle 80% of its filled states, over all its element's atoms, and its marks are the means around their 10% and 90% points. Its count includes its share of the bonds, so a formally empty shell has one too.", "What a shell has below the lowest energy that is counted, as in the 2s bands of N, O and F, is left out, so its count can be short.", "Energies are from the valence-band top, and states are counted down to −12 eV. A shell may have gaps between its marks, so its centre is a mean and needn't be a level. Weight in a distant band can pull a mark far out, and the centre too.", "The shares of the highest filled and the lowest empty state are means over any states that are degenerate with them. Those within 0.3 eV can differ, since a flatter band nearby can outweigh that state.", "The rest of the states lies in shells that aren't named, such as most elements' outer s, or in no orbital, as between the atoms. Most metals' empty p shells aren't projected on, so their neighbours' counts and shares take in part of that weight.", "The remaining notes are on the crystal's structure and ground state.", "The gap in r²SCAN+rVV10 is typically 20 to 30% too narrow, by our tests."], "caution": "The crystal's structure or ground state is in some doubt; see the notes after the results.", "values": {"filled_shells": {"H 1s": {"electrons_per_atom": 0.7, "centre_eV": -5.78, "lower_mark_eV": -9.9, "upper_mark_eV": -2.9}, "C 2p": {"electrons_per_atom": 2.7, "centre_eV": -4.91, "lower_mark_eV": -9.6, "upper_mark_eV": -1.1}, "O 2p": {"electrons_per_atom": 4.8, "centre_eV": -3.36, "lower_mark_eV": -7.1, "upper_mark_eV": -1.1}}, "shares_within_0.3_eV_of_the_valence_band_top_percent": {"C 2p": 96, "O 2p": 3, "the rest": 1}, "shares_within_0.3_eV_of_the_conduction_band_bottom_percent": {"C 2p": 82, "O 2p": 14, "the rest": 4}, "shares_of_the_highest_filled_state_percent": {"C 2p": 97, "O 2p": 2, "the rest": 1}, "shares_of_the_lowest_empty_state_percent": {"C 2p": 82, "O 2p": 15, "the rest": 4}}, "structure": {"cell": {"a": 10.192, "b": 5.347, "c": 8.355, "beta": 100.76}, "sites": [["Li", "4e", 0.014, 0.1144, 0.147], ["H", "4e", 0.2732, 0.1774, 0.208], ["H", "4e", 0.2979, 0.6449, 0.4416], ["H", "4e", 0.497, 0.0545, 0.1673], ["C", "4e", 0.1401, 0.611, 0.1127], ["C", "4e", 0.2713, 0.5258, 0.0759], ["C", "4e", 0.3281, 0.2032, 0.6391], ["C", "4e", 0.3415, 0.6792, 0.9892], ["C", "4e", 0.4533, 0.2288, 0.1177], ["C", "4e", 0.4711, 0.6146, 0.9668], ["O", "4e", 0.0776, 0.0351, 0.6913], ["O", "4e", 0.1005, 0.6716, 0.5683]], "relaxed_in": "r²SCAN+rVV10", "starting_structure": "a measured one from the Crystallography Open Database"}, "ground_state": {"method": "r²SCAN+rVV10", "program": "our DFT code", "energy_above_hull_meV_per_atom": 140, "magnetic_order": "none"}, "notes_on_the_results": {"notes": ["The remaining notes are on the crystal's structure and ground state.", "Its volume ends 5% smaller than in the measured structure from which it began."]}, "run_times": {"this_property": ["Our DFT code, r²SCAN+rVV10 single point with density of states (48 atoms, 45 k-points, 462-point k-mesh for the density of states): 56 s on 16 vCPUs (AMD EPYC)."]}}